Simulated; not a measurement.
{"formula": "Rb4Mg3H10", "space_group": "Cmce", "property": "point defect", "of": {"defect": "Er on Mg's site", "site": ["Mg", "8f", 0, 0.1239, 0.844]}, "method": {"name": "r²SCAN supercell at one k-point, searched from several starting structures in PBEsol, corrected for its size, and set against HSE06's band edges, with the 4f electrons of Er held in the core, as many as Er³⁺ has", "program": "VASP 6.6.1, with our DFT code for the band edges and the permittivity, and pydefect 0.10.1 for the correction", "known_error": "This sort of defect wasn't checked systematically, but donors' levels deeper than 0.1 eV were 0.4 eV from measured ones on average, and anion vacancies' 0.6 eV; any level at which the 4f shell of Er gains or loses an electron is missing, and so is any charge that needs one; formation energies were 0.5 eV off for Schottky and Frenkel pairs, nearly all in halides, and a like calculation of neutral oxygen vacancies was 0.8 eV off."}, "notes": ["The 4f electrons of Er are held in the core, so any band edge, level or trapping that they would bring is left out.", "The remaining notes are on the crystal's structure and ground state.", "The gap in r²SCAN is typically 20 to 30% too narrow, by our tests."], "caution": "Some of these results are doubtful; see the notes after them.", "structure": {"cell": {"a": 6.004, "b": 14.091, "c": 13.393}, "sites": [["Rb", "8f", 0, 0.04, 0.3611], ["Rb", "8f", 0, 0.243, 0.1042], ["Mg", "4a", 0, 0, 0], ["Mg", "8f", 0, 0.1239, 0.844], ["H", "8e", 0.25, 0.3856, 0.25], ["H", "8f", 0, 0.0252, 0.1447], ["H", "8f", 0, 0.2426, 0.3554], ["H", "16g", 0.2135, 0.0988, 0.9616]], "relaxed_in": "r²SCAN", "starting_structure": "a calculated one from the Materials Project"}, "values": {"host_band_gap_eV": 4.46, "stable_charges": [1, 0, -1], "transition_levels": [{"charges": "+1/0", "above_valence_band_eV": 3.0, "below_conduction_band_eV": 1.47}, {"charges": "0/-1", "above_valence_band_eV": 4.13, "below_conduction_band_eV": 0.33}], "formation_energy_with_fermi_level_at_valence_band_top_eV": {"+1": -1.24, "0": 1.75, "-1": 5.89, "-2": 10.6, "-3": 15.69}, "formation_energy_with_fermi_level_in_mid_gap_eV": 0.99, "growth_for_these_energies": {"chemical_potentials_from_elements_at_0_K_eV": {"Er": -1.32, "Mg": 0.0}, "in_equilibrium_with": ["elemental Mg", "solid Rb₂MgH₄ (structure by analogy)", "solid ErH₂ from the Materials Project"]}, "unpaired_electrons_outside_4f_shells": {"+1": 0, "0": 1, "-1": 2}, "capture_of_a_carrier": {"charge_before": 0, "captures": "hole", "zero_phonon_line_eV": 2.99, "relaxation_energy_eV": 0.78, "mean_phonon_energy_meV": 95, "huang_rhys_factor": null, "classical_barrier_to_nonradiative_capture_eV": 1.58, "emission_peak_if_radiative_eV": 2.22, "emission_width_at_300_K_eV": 0.66}}, "ground_state": {"method": "r²SCAN", "program": "our DFT code", "energy_above_hull_meV_per_atom": 0, "magnetic_order": "none"}, "notes_on_the_results": {"notes": ["Charges from +1 to −3 were calculated, in a supercell of 102 atoms whose images lie 11.4 Å apart. There, at one mean-value k-point, away from Γ, VASP relaxed 24 defect structures with PBEsol, and then, with r²SCAN, the best at each charge that the defect held. A relaxation stops, often at its first step in the second functional, once it is predicted to gain under 4 meV more in the first or 8 meV in the second, and that gain is counted. One that runs out of steps may have up to 50 meV left. The size correction (after Kumagai and Oba) uses a static permittivity of 6.8 to 10.8 by axis. Of two sites it is on the one that is lowest at a charge of +1, by 0.78 eV in PBEsol. Its other charges were started only there, and on another site its levels may differ.", "Aligned by the mean electrostatic potential, HSE06's valence-band top lies 0.39 eV below r²SCAN's, and its conduction-band bottom 0.12 eV above r²SCAN's, whose gap is 3.95 eV with the supercell's settings. Unless it is said below, a deep level stays put while those edges move, so its depth changes by that edge's shift.", "At a charge of +1, it has 6 H at 2.04 to 2.13 Å, where Mg had 6 H at 1.89 to 2.11 Å. At a charge of 0, with one unpaired electron and 64% of the atoms' spin on one Er, it has 6 H at 2.04 to 2.24 Å, where Mg had 6 H at 1.89 to 2.11 Å, and one H atom has moved 0.9 Å off its site. At a charge of −1, with two unpaired electrons and 54% of the atoms' spin on one Er, it has 6 H at 2.05 to 2.30 Å, where Mg had 6 H at 1.89 to 2.11 Å, and one H atom has moved 0.9 Å off its site.", "By these energies the crystal can't form from H₂ at 1000 K and 1 bar (−0.71 eV for H), so the growth that needs the least of that gas is taken, whether or not it is the best.", "At a charge of 0 the defect can capture a hole from the valence-band top, which frees 2.99 eV. The atoms then move, by 3.2 amu^½ Å in mass-weighted distance, and give 0.78 eV to phonons, so the emission peaks at 2.22 eV. Of that relaxation, 0.32 eV is the correction for the cell's size, mostly for the ions' polarisation beyond it. The motion and its forces are only those within the cell. By the forces that set off that motion, the phonons' mean energy is 95 meV, and so the Huang–Rhys factor is 8.2. That makes the band 0.64 eV wide at half its height in the cold, and 0.66 eV at 300 K. The two states' parabolas cross 1.6 eV up, which is the classical barrier to capture without light. Any error in HSE06's gap passes into these energies. Stiff modes rule the phonons' mean energy, and far softer ones the atoms' motion, so that Huang–Rhys factor can't be trusted. This isn't the light of a transition within Er's own d or f shells, which wasn't calculated. The hole is taken from its band's edge, though by this method it first traps itself in this crystal, by 0.47 eV, which would lower the zero-phonon line by as much. In our tests in GaN, this method's emission peaks were 0.15 to 0.9 eV too low.", "With the Fermi level less than 1.24 eV above the valence-band top its energy is below zero, so it would form until it had pushed the Fermi level back.", "The size correction reaches 1.6 eV, so the energy at a charge of −3 is less sure. Each charge's spin was chosen at a k-point that splits degenerate levels, and in PBEsol unless another came close there, so a higher one may be the true one. Only the nearest neighbours are listed, so longer bonds may be left out. HSE06 often makes so wide a gap too narrow, by a few tenths of an eV or, in the widest, by over 2 eV, so levels may lie further from one edge or both than is given, and one just inside the true gap may be missed. The edges' error also passes into the formation energies of charged states, and of those with a shallow or localised carrier."]}, "run_times": {"this_property": ["Our DFT code, r²SCAN single point (34 atoms, 16 k-points): 17 s on 4 vCPUs (Intel Xeon).", "Our DFT code, HSE06 single point with band energies (34 atoms, 12 k-points, bands at 4 k-points): 3.0 min on 16 vCPUs (Intel Xeon).", "Our DFT code, r²SCAN single point with band energies (34 atoms, 40 k-points, bands at 4 k-points): 16 s on 16 vCPUs (Intel Xeon).", "Our DFT code, r²SCAN DFPT Γ-point phonons, permittivity and Born charges with their ground state (34 atoms, 16 k-points, further k-points of its own for the field's response): 1.7 min on 16 vCPUs (Intel Xeon).", "pydefect, finite-size charge corrections, 29 runs: 2 to 4 s each on 4 vCPUs, summing to 83 s.", "Its runs, timed or not, include those on the perfect crystal, and any on an element, but not those behind its hull of competing phases."]}}